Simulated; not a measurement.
{"formula": "NbVC", "space_group": "P3m1", "property": "plasma frequency and Fermi velocity", "method": {"name": "r²SCAN", "program": "The DFT code and BoltzTraP2 26.3.1", "known_error": "In our tests on 28 metals, its plasma frequencies missed the measured ones by 13% in the median and were mostly too high, most of all in the magnets Fe and FeSn, at 1.7 and 2.6 times the measured."}, "notes": ["BoltzTraP2 interpolated the bands from 1585 irreducible k-points. The sums over the Fermi surface are at 300 K, without spin–orbit coupling. The plasma frequency is Drude's, unscreened. All electrons are taken to have one mean free path λ, which isn't calculated. Correlations that make electrons heavier are left out."], "values": {"plasma_frequency_eV": 2.78, "rms_fermi_velocity_1e5_m_per_s": 3.47, "resistivity_times_mean_free_path_1e-16_ohm_m2": 24.2, "lowest_plasma_frequency_eV": 2.69, "highest_plasma_frequency_eV": 2.95, "resistivity_times_mean_free_path_along_best_axis_1e-16_ohm_m2": 21.8, "resistivity_times_mean_free_path_along_worst_axis_1e-16_ohm_m2": 25.6}, "structure": {"cell": {"a": 3.017, "c": 4.756}, "sites": [["Nb", "1a", 0, 0, 0], ["V", "1b", "1/3", "2/3", 0.498], ["C", "1c", "2/3", "1/3", 0.7222]], "relaxed_in": "r²SCAN", "starting_structure": "a calculated one from the Alexandria database"}, "ground_state": {"method": "r²SCAN", "program": "dft", "energy_above_hull_meV_per_atom": 74, "magnetic_order": "none"}, "notes_on_the_results": {"notes": ["The plasma frequency is 2.69 eV in the ab plane and 2.95 along c, with a root mean square of 2.78. On their own k-mesh, these sums have 0.31 states per eV and atom at the Fermi level.", "The resistivity times λ is 25.6 × 10⁻¹⁶ Ω m² in the ab plane and 21.8 along c, with a harmonic mean of 24.2."]}, "run_times": {"this_property": ["r²SCAN single point with band energies, 5 runs (3 atoms, 1,352 k-points): from 9 s (bands at 238 k-points) to 20 s (bands at 1,585 k-points) on 4 vCPUs (AMD EPYC), summing to 60 s.", "BoltzTraP2, band interpolation and Boltzmann transport, 3 runs (3 atoms, 4 bands): from 7 s (656 irreducible k-points) to 19 s (1,585 irreducible k-points) on 4 vCPUs (AMD EPYC), summing to 34 s.", "Together these used 6.3 vCPU-minutes."]}}